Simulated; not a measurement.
{"formula": "ZrOS", "space_group": "P2_13", "property": "point defect", "of": {"defect": "Fe on Zr's site"}, "method": {"name": "r²SCAN supercell at one k-point, searched from several starting structures in PBEsol, relaxed in VASP, given its energies by single points in our DFT code, corrected for its size, and set against HSE06's band edges", "program": "VASP 6.6.1 for the supercells' structures, with our DFT code for their energies, our DFT code for the band edges and the permittivity, and pydefect 0.10.1 for the correction", "known_error": "Twenty-nine levels of Ti to Cu, nearly all in tetrahedral semiconductors, were 0.2 eV from measured ones on average, but both in gaps of over 3.5 eV were 0.8 too high; formation energies were 0.5 eV off for Schottky and Frenkel pairs, nearly all in halides, and a like calculation of neutral oxygen vacancies was 0.8 eV off. All those tests but the oxygen vacancies' had VASP's energies for the supercells, and not our DFT code's. The cells weren't relaxed again in our DFT code, which would usually change the energies only slightly. A capture's relaxation and emission peak are more sensitive to that."}, "notes": ["The remaining notes are on the crystal's structure and ground state.", "The gap in r²SCAN is typically 20 to 30% too narrow, by our tests."], "caution": "Some of these results are doubtful; see the notes after them.", "structure": {"cell": {"a": 5.723}, "sites": [["Zr", "4a", 0.3213, 0.3213, 0.3213], ["O", "4a", 0.905, 0.905, 0.905], ["S", "4a", 0.5821, 0.5821, 0.5821]], "relaxed_in": "r²SCAN", "starting_structure": "a measured one from the Crystallography Open Database"}, "values": {"host_band_gap_eV": 3.54, "stable_charges": [3, 2, 0, -1, -2], "transition_levels": [{"charges": "+3/+2", "above_valence_band_eV": 0.07, "below_conduction_band_eV": 3.48}, {"charges": "+2/0", "above_valence_band_eV": 0.55, "below_conduction_band_eV": 2.99}, {"charges": "0/-1", "above_valence_band_eV": 0.55, "below_conduction_band_eV": 2.99}, {"charges": "-1/-2", "above_valence_band_eV": 2.39, "below_conduction_band_eV": 1.15}], "formation_energy_with_fermi_level_at_valence_band_top_eV": {"+3": 2.19, "+2": 2.26, "+1": 3.12, "0": 3.36, "-1": 3.91, "-2": 6.3, "-3": 10.13, "-4": 14.1}, "formation_energy_with_fermi_level_in_mid_gap_eV": 2.14, "growth_for_these_energies": {"favours_the_defect": "most", "chemical_potentials_from_elements_at_0_K_eV": {"Fe": -0.79, "Zr": -4.8}, "in_equilibrium_with": ["solid ZrO₂ from the Materials Project", "solid FeS₂ from the Materials Project"]}, "unpaired_electrons": {"+3": 3, "+2": 4, "0": 4, "-1": 5, "-2": 4}, "capture_of_a_carrier": {"charge_before": -2, "captures": "hole", "zero_phonon_line_eV": 2.39, "relaxation_energy_eV": 0.4, "mean_phonon_energy_meV": 50, "huang_rhys_factor": null, "classical_barrier_to_nonradiative_capture_eV": null, "emission_peak_if_radiative_eV": 1.99, "emission_width_at_300_K_eV": 0.39}}, "ground_state": {"method": "r²SCAN", "program": "our DFT code", "energy_above_hull_meV_per_atom": 0, "magnetic_order": "none"}, "notes_on_the_results": {"notes": ["Charges from +4 to −4 were calculated, in a supercell of 48 atoms whose images lie 9.9 Å apart. There, at one mean-value k-point, away from Γ, VASP relaxed 55 defect structures with PBEsol, and then, with r²SCAN, the best at each charge that the defect held. A relaxation stops, often at its first step in the second functional, once it is predicted to gain under 4 meV more in the first or 8 meV in the second, and that gain is counted. One that runs out of steps may have up to 50 meV left. The size correction (after Kumagai and Oba) uses a static permittivity of 16.9.", "Aligned by the mean electrostatic potential, HSE06's valence-band top lies 0.42 eV below r²SCAN's, and its conduction-band bottom 0.27 eV above r²SCAN's, whose gap is 2.85 eV with the supercell's settings. Unless it is said below, a deep level stays put while those edges move, so its depth changes by that edge's shift.", "The formation energies and levels are from single points in our DFT code with r²SCAN, at the same k-point, on the structures that VASP relaxed: the perfect cell's and the defect's at charges of +4, +3, +2, +1, 0, −1, −2, −3 and −4. The elements' energies are our DFT code's too, as the chemical potentials are. The structures, the spins, the orbitals that decide which states count and the relaxation that follows a capture are VASP's. So are r²SCAN's own gap and band edges above.", "The level (+2/0) takes more than one electron at once (negative U), and there the charge +1 lies 0.31 eV higher.", "At a charge of −2, with four unpaired electrons and 93% of the atoms' spin on one Fe, it has 3 O at 2.13 to 2.18 Å and 4 S at 2.67 to 2.72 Å, where Zr had 3 O at 2.09 Å and 4 S at 2.59 to 2.74 Å. At a charge of −1, with five unpaired electrons and 84% of the atoms' spin on one Fe, it has 3 O at 2.07 Å and 4 S at 2.54 to 2.72 Å, where Zr had 3 O at 2.09 Å and 4 S at 2.59 to 2.74 Å. At a charge of 0, with four unpaired electrons and 82% of the atoms' spin on one Fe, it has 3 O at 1.98 to 2.03 Å and 4 S at 2.47 to 2.77 Å, where Zr had 3 O at 2.09 Å and 4 S at 2.59 to 2.74 Å. At a charge of +2, with four unpaired electrons and 87% of the atoms' spin on one Fe, it has 3 O at 1.96 to 2.13 Å and 3 S at 2.31 to 2.46 Å, where Zr had 3 O at 2.09 Å and 4 S at 2.59 to 2.74 Å (of which 1 S is now 3.00 Å away), and lies 0.5 Å off the site, and one O atom has moved 1.2 Å off its site, and one O and one S have formed a bond of 1.69 Å. At a charge of +3, with three unpaired electrons and 85% of the atoms' spin on one Fe, it has 3 O at 1.98 Å and 3 S at 2.26 to 2.36 Å, where Zr had 3 O at 2.09 Å and 4 S at 2.59 to 2.74 Å (of which 1 S is now 2.97 Å away), and lies 0.5 Å off the site, and one O atom has moved 1.2 Å off its site, and one O and one S have formed a bond of 1.68 Å.", "At a charge of −2 the defect can capture a hole from the valence-band top, which frees 2.39 eV. The atoms then move, by 1.5 amu^½ Å in mass-weighted distance, and give 0.40 eV to phonons, so the emission peaks at 1.99 eV. Of that relaxation, 0.16 eV is the correction for the cell's size, mostly for the ions' polarisation beyond it. The motion and its forces are only those within the cell. By the forces that set off that motion, the phonons' mean energy is 50 meV. That makes the band 0.34 eV wide at half its height in the cold, and 0.39 eV at 300 K. The classical barrier to capture and the Huang–Rhys factor are too sensitive to the small forces that were left on the initial structure to be given. Any error in HSE06's gap passes into these energies. Stiff modes rule the phonons' mean energy, so a Huang–Rhys factor made from it would be a lower bound. This isn't the light of a transition within Fe's own d or f shells, which wasn't calculated. In our tests in GaN, this method's emission peaks were 0.15 to 0.9 eV too low.", "Where Fe has a partly filled d or f shell, its levels are less sure, since r²SCAN misplaces such a shell. That near the valence-band top, and at so high a charge, (+3/+2) may not lie in the gap at all, given the error of the correction for the cell's size.", "With the Fermi level at the valence-band top, the formation energy is 3.80 eV at a charge of +4. By these runs that charge is never stable, and in a larger cell the defect may not keep it.", "O₂ is taken as no richer than at 1000 K and 1 bar, and all else is at 0 K. With the Fermi level less than 0.39 eV below the conduction-band bottom its energy is below zero, so it would form until it had pushed the Fermi level back.", "The size correction reaches 2.7 eV, so the energy at a charge of −3 and −4 is less sure. The level (+3/+2) lies inside r²SCAN's own valence band, and would leave the gap if it moved with that edge to HSE06's. Only the nearest neighbours are listed, so longer bonds may be left out. HSE06 often makes so wide a gap too narrow, by a few tenths of an eV or, in the widest, by over 2 eV, so levels may lie further from one edge or both than is given, and one just inside the true gap may be missed. The edges' error also passes into the formation energies of charged states, and of those with a shallow or localised carrier.", "The remaining notes are on the crystal's structure and ground state.", "An estimate puts this formula's other structure higher. It rests on a stored DFT result in our DFT code's r²SCAN+rVV10, shifted by a fit to the scale of our DFT code's r²SCAN. Only the shift depends on a structure that a learned potential relaxed."]}, "run_times": {"this_property": ["Our DFT code, r²SCAN single point, 11 runs: from 7 s (12 atoms, 54 k-points) to 70 s (48 atoms, 1 k-point, spin-polarised, charged cell) on 4 vCPUs, summing to 9.1 min.", "Our DFT code, HSE06 single point with band energies (12 atoms, 54 k-points, bands at 3 k-points): 35 s on 16 vCPUs (AMD EPYC).", "Our DFT code, r²SCAN single point with band energies (12 atoms, 5×5×5 k-mesh, bands at 4 k-points): 8 s on 4 vCPUs (AMD EPYC).", "Our DFT code, r²SCAN DFPT Γ-point phonons, permittivity and Born charges with their ground state (12 atoms, 54 k-points, further k-points of its own for the field's response): 15 s on 16 vCPUs (AMD EPYC).", "pydefect, finite-size charge corrections, 61 runs: 2 to 4 s each on 4 vCPUs, summing to 2.3 min.", "Its runs, timed or not, include those on the perfect crystal, and any on an element, but not those behind its hull of competing phases."]}}